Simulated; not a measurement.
{"formula": "MgAu12In3", "space_group": "P4/mmm", "property": "electric field gradients and quadrupole couplings", "method": {"name": "r²SCAN", "program": "dft", "known_error": "These runs use's own PAW data, which differ from the ground state's."}, "notes": ["The gradients are for atoms at rest. Vzz is the tensor's principal value of largest size. A coupling is the size of eQVzz/h, for the isotope's tabulated quadrupole moment Q (Stone, IAEA, INDC(NDS)-0833, 2021). A site's number counts its element's sites in the structure's order.", "Spin–orbit coupling is left out, which can move the gradients at and beside Au and In. In our tests it moved some heavy elements' by next to nothing, and Bi's in Bi₂Se₃ by over half."], "caution": "Some of these results are doubtful; see the notes after them.", "values": {"sites": {"Mg": {"Vzz_1e21_V_per_m2": null}, "Au1": {"Vzz_1e21_V_per_m2": -6.16, "asymmetry": 0.0, "Vzz_axis": "along c", "isotope": "197Au", "quadrupole_coupling_size_MHz": 81.5, "highest_NQR_line_MHz": 40.7}, "Au2": {"Vzz_1e21_V_per_m2": -8.03, "asymmetry": 0.0, "Vzz_axis": "along c", "isotope": "197Au", "quadrupole_coupling_size_MHz": 106, "highest_NQR_line_MHz": 53.1}, "Au3": {"Vzz_1e21_V_per_m2": -7.92, "asymmetry": 0.0, "Vzz_axis": "along c", "isotope": "197Au", "quadrupole_coupling_size_MHz": 105, "highest_NQR_line_MHz": 52.4}, "Au4": {"Vzz_1e21_V_per_m2": -8.89, "asymmetry": 0.1, "Vzz_axis": "at right angles to c", "isotope": "197Au", "quadrupole_coupling_size_MHz": 118, "highest_NQR_line_MHz": 58.9}, "Au5": {"Vzz_1e21_V_per_m2": -8.01, "asymmetry": 0.1, "Vzz_axis": "at right angles to c", "isotope": "197Au", "quadrupole_coupling_size_MHz": 106, "highest_NQR_line_MHz": 53.0}, "In1": {"Vzz_1e21_V_per_m2": null}, "In2": {"Vzz_1e21_V_per_m2": null}}}, "structure": {"cell": {"a": 4.177, "c": 16.63}, "sites": [["Mg", "1a", 0, 0, 0], ["Au", "1c", 0.5, 0.5, 0], ["Au", "1d", 0.5, 0.5, 0.5], ["Au", "2h", 0.5, 0.5, 0.2463], ["Au", "4i", 0, 0.5, 0.1197], ["Au", "4i", 0, 0.5, 0.3734], ["In", "1b", 0, 0, 0.5], ["In", "2g", 0, 0, 0.2469]], "relaxed_in": "r²SCAN", "starting_structure": "a calculated one from the Alexandria database"}, "ground_state": {"method": "r²SCAN", "program": "dft", "energy_above_hull_meV_per_atom": 27, "magnetic_order": "none"}, "notes_on_the_results": {"notes": ["In 10²¹ V/m², Vzz comes out as +0.05 (asymmetry 0.00) at Mg, +0.25 (asymmetry 0.00) at In1 and +0.31 (asymmetry 0.00) at In2. That isn't given as a value, since it changes much with the k-points.", "At Au1, a coarser mesh of k-points changes the gradient by 12%.", "At Au2, a coarser mesh of k-points changes the gradient by 7%.", "At Au3, a coarser mesh of k-points changes the gradient by 7%.", "At Au4, a coarser mesh of k-points changes the gradient by 8%.", "By Löwdin's projections in the DFT code, Au2's d orbitals hold 9.73 electrons, and dxy + dx²−y² − (dxz + dyz)/2 − dz² is −0.04, with z along the axis of Vzz; Au4's d orbitals hold 9.76 electrons, and dxy + dx²−y² − (dxz + dyz)/2 − dz² is 0.00, with z along the axis of Vzz; Au5's d orbitals hold 9.73 electrons, and dxy + dx²−y² − (dxz + dyz)/2 − dz² is −0.04, with z along the axis of Vzz. These counts move charge from anions to cations, so they compare only between sites with like neighbours, and to about 0.03 electron. A positive imbalance makes Vzz more positive, but uneven p orbitals, which aren't counted, often outweigh it.", "The gradient at Au1, Au2, Au3, Au4 and Au5 is less sure than the known error says. Those of linear gold(I) were 11 to 38% too small, and those of square-planar gold(III) up to 1.9 mm/s off, most of all where the measured one is near zero."]}, "run_times": {"this_property": ["r²SCAN single point with electric field gradients (16 atoms, 676 k-points): 36 s on 4 vCPUs (AMD EPYC).", "r²SCAN single point with electric field gradients on a coarser k-mesh as a check (16 atoms, 288 k-points): 56 s on 4 vCPUs (Intel Xeon).", "r²SCAN single point (16 atoms, 726 k-points): 16 s on 16 vCPUs (AMD EPYC).", "Together these used 10 vCPU-minutes."]}}